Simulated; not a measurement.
{"formula": "BaPbBr2F2", "space_group": "P4mm", "property": "Bader charges", "method": {"name": "r²SCAN, with Bader's analysis of the density", "program": "our DFT code", "known_error": "In our tests on over 100 crystals, our DFT code's and VASP's mean charges of an element differed by 0.01 e in the median, and by about 0.3 e at most, in perchlorates, where our DFT code's match a calculation with all the electrons."}, "notes": ["Sites are numbered by element in the order of the structure's list, and are given only where an element's atoms differ by 0.05 e or more.", "A Bader charge is not an oxidation state: in a salt it's usually smaller, and in an alloy it also counts how the atoms share the space.", "Our own script averages the atoms' charges, and gives any maximum of the density on a bond between two like atoms of a non-metal or metalloid to those atoms.", "The values leave out spin–orbit coupling.", "The remaining notes are on the crystal's structure and ground state.", "Without spin–orbit coupling, the gap in r²SCAN of a halide of Tl or Pb is typically about 10% too narrow.", "With spin–orbit coupling a gap in r²SCAN is usually too narrow, so it needn't be nearer the real one than the gap without."], "structure": {"cell": {"a": 4.368, "c": 7.506}, "sites": [["Ba", "1a", 0, 0, 0], ["Pb", "1b", 0.5, 0.5, 0.383], ["Br", "1a", 0, 0, 0.5318], ["Br", "1b", 0.5, 0.5, 0.83], ["F", "2c", 0.5, 0, 0.1971]], "relaxed_in": "r²SCAN", "starting_structure": "a calculated one from the Open Quantum Materials Database"}, "values": {"mean_charges_e": {"Ba": 1.64, "Pb": 1.47, "Br": -0.72, "F": -0.83}, "charges_of_unlike_sites_e": {"Br1": -0.68, "Br2": -0.76}, "mean_basin_volumes_Å3": {"Ba": 24.0, "Pb": 22.4, "Br": 34.5, "F": 13.9}}, "ground_state": {"method": "r²SCAN", "program": "our DFT code", "energy_above_hull_meV_per_atom": 15, "magnetic_order": "none"}, "run_times": {"this_property": ["Our DFT code, r²SCAN single point with Bader charges (6 atoms, 294 k-points): 11 s on 4 vCPUs (Intel Xeon)."]}}